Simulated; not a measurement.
{"series": "Hf0.5Zr0.5O2 with n uncompensated anion vacancies, in a cell of 32 formula units, as a (111) film at 0% strain", "what_changes": "the number n", "about": "These values are gathered from the members' own records, and the series may have further members that aren't given here. A pair of members is compared in the methods that have both. The methods disagree on it if two put it in opposite orders, each by more than any stated margin, and it's otherwise too close to tell if one is within that margin. Signs are counted likewise. A percentage is null where the mean size is within the margin. Agreement between methods doesn't show that they're right.", "quantities": [{"quantity": "the monoclinic (P2₁/c) phase's energy over that of the polar phase in the film's named orientation, in meV per formula unit", "methods_and_checks": ["DFT, from structures that the learned potential PET-MAD proposed. Each semilocal functional has its own relaxations, and any other method is a single point on those of r²SCAN+rVV10. A film is a bulk cell, strained from its own composition's stress-free polar phase. This phase takes its lowest orientation on that plane in r²SCAN+rVV10, while the polar one that it's set against isn't turned. The other methods mostly keep that orientation, which needn't be their lowest. The nearest checks against measurements follow, for r²SCAN+rVV10. The tetragonal phase's energy over the monoclinic's at 0 K, against the heats of that change in hot HfO2 and ZrO2: 28% too high on 2 values (mark 30%); the change is 98% off. This missed our marks. Whether the dopants with which one lab found a high remanent polarisation (Y, La, Sr, Ba, Nd, Sm and Er) favour polar over monoclinic HfO2, at 6.25%, more than those with a low one (Al, Ga, In, Mg, Co and Ni): 42 of 42 pairs go the right way. This met our marks. The order within either group wasn't tested. Which way HfO2's phases move with more Y, Sr, Ba, Mg or Ce, against experiment: 5 of 6 go the right way. This met our marks. The wrong one is Mg's."], "members": [{"member": "n = 0 (Hf16Zr16O64)", "note": "Its own record lists a doubt. The cell that is listed as the monoclinic phase is strongly distorted, and lies 31% of the way to the tetragonal phase.", "r²SCAN": 26.6, "PBEsol": 36.9, "LDA": 59.2, "HSE06": 13.2}, {"member": "n = 1 (Hf16Zr16O63)", "note": "Its own record lists a doubt. The cell that is listed as the monoclinic phase is strongly distorted, and lies 32% of the way to the tetragonal phase.", "r²SCAN": 31.8, "PBEsol": 41.5, "LDA": 63.3, "HSE06": 17.5}, {"member": "n = 2 (Hf16Zr16O62)", "note": "Its own record lists a doubt. The cell that is listed as the monoclinic phase is strongly distorted, and lies 33% of the way to the tetragonal phase.", "r²SCAN": 34.0, "PBEsol": 45.7, "LDA": 65.4, "HSE06": 21.1}]}, {"quantity": "the tetragonal (P4₂/nmc) phase's energy over that of the polar phase in the film's named orientation, in meV per formula unit", "methods_and_checks": ["DFT, from structures that the learned potential PET-MAD proposed. Each semilocal functional has its own relaxations, and any other method is a single point on those of r²SCAN+rVV10. A film is a bulk cell, strained from its own composition's stress-free polar phase. This phase takes its lowest orientation on that plane in r²SCAN+rVV10, while the polar one that it's set against isn't turned. The other methods mostly keep that orientation, which needn't be their lowest. The nearest checks against measurements follow, for r²SCAN+rVV10. The tetragonal phase's energy over the monoclinic's at 0 K, against the heats of that change in hot HfO2 and ZrO2: 28% too high on 2 values (mark 30%); the change is 98% off. This missed our marks. Whether the dopants with which one lab found a high remanent polarisation (Y, La, Sr, Ba, Nd, Sm and Er) favour polar over monoclinic HfO2, at 6.25%, more than those with a low one (Al, Ga, In, Mg, Co and Ni): 42 of 42 pairs go the right way. This met our marks. The order within either group wasn't tested. Which way HfO2's phases move with more Y, Sr, Ba, Mg or Ce, against experiment: 5 of 6 go the right way. This met our marks. The wrong one is Mg's."], "members": [{"member": "n = 0 (Hf16Zr16O64)", "r²SCAN+rVV10": 54.5, "r²SCAN": 56.8, "PBEsol": 51.3, "LDA": 40.9, "HSE06": 54.7}, {"member": "n = 1 (Hf16Zr16O63)", "r²SCAN+rVV10": 52.1, "r²SCAN": 54.3, "PBEsol": 49.7, "LDA": 39.3, "HSE06": 52.1}, {"member": "n = 2 (Hf16Zr16O62)", "r²SCAN+rVV10": 44.0, "r²SCAN": 46.2, "PBEsol": 43.5, "LDA": 32.2, "HSE06": 44.6}], "agreement": {"margin": 2.0, "all methods": {"on_each_member's_sign": {"agree": 3, "disagree": 0}, "on_each_pair's_order": {"agree": 2, "disagree": 0, "too_close_to_tell": 1}}, "r²SCAN against r²SCAN+rVV10": {"on_each_member's_sign": {"agree": 3, "disagree": 0}, "on_each_pair's_order": {"agree": 3, "disagree": 0}, "mean_difference": 2.23, "mean_absolute_difference_as_percent_of_the_mean_size": 4.4, "mean_absolute_difference_in_changes_between_members_as_percent_of_their_mean_size": 1.0}, "PBEsol against r²SCAN+rVV10": {"on_each_member's_sign": {"agree": 3, "disagree": 0}, "on_each_pair's_order": {"agree": 2, "disagree": 0, "too_close_to_tell": 1}, "mean_difference": -2.03, "mean_absolute_difference_as_percent_of_the_mean_size": 4.1, "mean_absolute_difference_in_changes_between_members_as_percent_of_their_mean_size": 25.7}, "LDA against r²SCAN+rVV10": {"on_each_member's_sign": {"agree": 3, "disagree": 0}, "on_each_pair's_order": {"agree": 2, "disagree": 0, "too_close_to_tell": 1}, "mean_difference": -12.7, "mean_absolute_difference_as_percent_of_the_mean_size": 25.4, "mean_absolute_difference_in_changes_between_members_as_percent_of_their_mean_size": 17.1}, "HSE06 against r²SCAN+rVV10": {"on_each_member's_sign": {"agree": 3, "disagree": 0}, "on_each_pair's_order": {"agree": 3, "disagree": 0}, "mean_difference": 0.267, "mean_absolute_difference_as_percent_of_the_mean_size": 0.5, "mean_absolute_difference_in_changes_between_members_as_percent_of_their_mean_size": 5.7}}}, {"quantity": "the best-oriented polar phase's energy over that of the polar phase in the film's named orientation, in meV per formula unit", "methods_and_checks": ["DFT, from structures that the learned potential PET-MAD proposed. Each semilocal functional has its own relaxations, and any other method is a single point on those of r²SCAN+rVV10. A film is a bulk cell, strained from its own composition's stress-free polar phase. This phase takes its lowest orientation on that plane in r²SCAN+rVV10, while the polar one that it's set against isn't turned. The other methods mostly keep that orientation, which needn't be their lowest. The nearest checks against measurements follow, for r²SCAN+rVV10. The tetragonal phase's energy over the monoclinic's at 0 K, against the heats of that change in hot HfO2 and ZrO2: 28% too high on 2 values (mark 30%); the change is 98% off. This missed our marks. Whether the dopants with which one lab found a high remanent polarisation (Y, La, Sr, Ba, Nd, Sm and Er) favour polar over monoclinic HfO2, at 6.25%, more than those with a low one (Al, Ga, In, Mg, Co and Ni): 42 of 42 pairs go the right way. This met our marks. The order within either group wasn't tested. Which way HfO2's phases move with more Y, Sr, Ba, Mg or Ce, against experiment: 5 of 6 go the right way. This met our marks. The wrong one is Mg's."], "members": [{"member": "n = 0 (Hf16Zr16O64)", "r²SCAN+rVV10": 0.0, "r²SCAN": 0.0, "PBEsol": 0.0, "LDA": 0.0, "HSE06": 0.0}, {"member": "n = 1 (Hf16Zr16O63)", "r²SCAN+rVV10": 0.0, "r²SCAN": 0.0, "PBEsol": 0.0, "LDA": 0.0, "HSE06": 0.0}, {"member": "n = 2 (Hf16Zr16O62)", "r²SCAN+rVV10": 0.0, "r²SCAN": 0.0, "PBEsol": 0.0, "LDA": 0.0, "HSE06": 0.0}], "agreement": {"margin": 2.0, "all methods": {"on_each_member's_sign": {"agree": 0, "disagree": 0, "too_close_to_tell": 3}, "on_each_pair's_order": {"agree": 0, "disagree": 0, "too_close_to_tell": 3}}, "r²SCAN against r²SCAN+rVV10": {"on_each_member's_sign": {"agree": 0, "disagree": 0, "too_close_to_tell": 3}, "on_each_pair's_order": {"agree": 0, "disagree": 0, "too_close_to_tell": 3}, "mean_difference": 0.0, "mean_absolute_difference_as_percent_of_the_mean_size": null, "mean_absolute_difference_in_changes_between_members_as_percent_of_their_mean_size": null}, "PBEsol against r²SCAN+rVV10": {"on_each_member's_sign": {"agree": 0, "disagree": 0, "too_close_to_tell": 3}, "on_each_pair's_order": {"agree": 0, "disagree": 0, "too_close_to_tell": 3}, "mean_difference": 0.0, "mean_absolute_difference_as_percent_of_the_mean_size": null, "mean_absolute_difference_in_changes_between_members_as_percent_of_their_mean_size": null}, "LDA against r²SCAN+rVV10": {"on_each_member's_sign": {"agree": 0, "disagree": 0, "too_close_to_tell": 3}, "on_each_pair's_order": {"agree": 0, "disagree": 0, "too_close_to_tell": 3}, "mean_difference": 0.0, "mean_absolute_difference_as_percent_of_the_mean_size": null, "mean_absolute_difference_in_changes_between_members_as_percent_of_their_mean_size": null}, "HSE06 against r²SCAN+rVV10": {"on_each_member's_sign": {"agree": 0, "disagree": 0, "too_close_to_tell": 3}, "on_each_pair's_order": {"agree": 0, "disagree": 0, "too_close_to_tell": 3}, "mean_difference": 0.0, "mean_absolute_difference_as_percent_of_the_mean_size": null, "mean_absolute_difference_in_changes_between_members_as_percent_of_their_mean_size": null}}}, {"quantity": "the polar phase's gap, in eV", "methods_and_checks": ["DFT, from structures that the learned potential PET-MAD proposed. Each semilocal functional has its own relaxations, and any other method is a single point on those of r²SCAN+rVV10. A film is a bulk cell, strained from its own composition's stress-free polar phase. The gap counts a defect's level. The nearest checks against measurements follow. The HSE06 gap, against a film of Hf0.5Zr0.5O2: 6% too high on 1 value (mark 10%). This met our marks."], "members": [{"member": "n = 0 (Hf16Zr16O64)", "r²SCAN+rVV10": 4.58, "r²SCAN": 4.58, "PBEsol": 4.03, "LDA": 4.06, "HSE06": 5.72}, {"member": "n = 1 (Hf16Zr16O63)", "r²SCAN+rVV10": 1.78, "r²SCAN": 1.75, "PBEsol": 1.43, "LDA": 1.4, "HSE06": 2.41}, {"member": "n = 2 (Hf16Zr16O62)", "r²SCAN+rVV10": 1.73, "r²SCAN": 1.71, "PBEsol": 1.41, "LDA": 1.38, "HSE06": 2.36}], "agreement": {"margin": 0.03, "all methods": {"on_each_member's_sign": {"agree": 3, "disagree": 0}, "on_each_pair's_order": {"agree": 2, "disagree": 0, "too_close_to_tell": 1}}, "r²SCAN against r²SCAN+rVV10": {"on_each_member's_sign": {"agree": 3, "disagree": 0}, "on_each_pair's_order": {"agree": 3, "disagree": 0}, "mean_difference": -0.0167, "mean_absolute_difference_as_percent_of_the_mean_size": 0.6, "mean_absolute_difference_in_changes_between_members_as_percent_of_their_mean_size": 1.1}, "PBEsol against r²SCAN+rVV10": {"on_each_member's_sign": {"agree": 3, "disagree": 0}, "on_each_pair's_order": {"agree": 2, "disagree": 0, "too_close_to_tell": 1}, "mean_difference": -0.407, "mean_absolute_difference_as_percent_of_the_mean_size": 15.1, "mean_absolute_difference_in_changes_between_members_as_percent_of_their_mean_size": 8.1}, "LDA against r²SCAN+rVV10": {"on_each_member's_sign": {"agree": 3, "disagree": 0}, "on_each_pair's_order": {"agree": 2, "disagree": 0, "too_close_to_tell": 1}, "mean_difference": -0.417, "mean_absolute_difference_as_percent_of_the_mean_size": 15.5, "mean_absolute_difference_in_changes_between_members_as_percent_of_their_mean_size": 6.0}, "HSE06 against r²SCAN+rVV10": {"on_each_member's_sign": {"agree": 3, "disagree": 0}, "on_each_pair's_order": {"agree": 3, "disagree": 0}, "mean_difference": 0.8, "mean_absolute_difference_as_percent_of_the_mean_size": 29.7, "mean_absolute_difference_in_changes_between_members_as_percent_of_their_mean_size": 17.9}}}, {"quantity": "the barrier to uniform reversal by the tetragonal structure, in meV per formula unit", "methods_and_checks": ["DFT, from structures that the learned potential PET-MAD proposed. Each semilocal functional has its own relaxations, and any other method is a single point on those of r²SCAN+rVV10. A film is a bulk cell, strained from its own composition's stress-free polar phase. A barrier is its top over the starting state, so it leaves out the larger climb from any lower structure on the way. Barriers have no measured values. The nearest checks against measurements follow, for r²SCAN+rVV10. The steepest slope of a uniform reversal's energy against its polarisation, on the route where it's least, against the coercive fields along c of (111) HfO2 films with Ce, Y or Zr: 7.7 times as large on 5 values (mark 50%). This missed our marks. Films switch by nuclei and moving walls."], "members": [{"member": "n = 0 (Hf16Zr16O64)", "r²SCAN+rVV10": 62.6, "r²SCAN": 61.4, "PBEsol": 59.5, "LDA": 57.6, "HSE06": 60.0}, {"member": "n = 1 (Hf16Zr16O63)", "r²SCAN+rVV10": 61.1, "r²SCAN": 59.8, "PBEsol": 58.8, "LDA": 56.8, "HSE06": 58.0}, {"member": "n = 2 (Hf16Zr16O62)", "r²SCAN+rVV10": 65.6, "r²SCAN": 63.6, "PBEsol": 63.5, "LDA": 62.1, "HSE06": 61.3}], "agreement": {"margin": 2.0, "all methods": {"on_each_member's_sign": {"agree": 3, "disagree": 0}, "on_each_pair's_order": {"agree": 1, "disagree": 0, "too_close_to_tell": 2}}, "r²SCAN against r²SCAN+rVV10": {"on_each_member's_sign": {"agree": 3, "disagree": 0}, "on_each_pair's_order": {"agree": 2, "disagree": 0, "too_close_to_tell": 1}, "mean_difference": -1.5, "mean_absolute_difference_as_percent_of_the_mean_size": 2.4, "mean_absolute_difference_in_changes_between_members_as_percent_of_their_mean_size": 17.8}, "PBEsol against r²SCAN+rVV10": {"on_each_member's_sign": {"agree": 3, "disagree": 0}, "on_each_pair's_order": {"agree": 2, "disagree": 0, "too_close_to_tell": 1}, "mean_difference": -2.5, "mean_absolute_difference_as_percent_of_the_mean_size": 4.0, "mean_absolute_difference_in_changes_between_members_as_percent_of_their_mean_size": 22.2}, "LDA against r²SCAN+rVV10": {"on_each_member's_sign": {"agree": 3, "disagree": 0}, "on_each_pair's_order": {"agree": 2, "disagree": 0, "too_close_to_tell": 1}, "mean_difference": -4.27, "mean_absolute_difference_as_percent_of_the_mean_size": 6.8, "mean_absolute_difference_in_changes_between_members_as_percent_of_their_mean_size": 33.3}, "HSE06 against r²SCAN+rVV10": {"on_each_member's_sign": {"agree": 3, "disagree": 0}, "on_each_pair's_order": {"agree": 1, "disagree": 0, "too_close_to_tell": 2}, "mean_difference": -3.33, "mean_absolute_difference_as_percent_of_the_mean_size": 5.3, "mean_absolute_difference_in_changes_between_members_as_percent_of_their_mean_size": 37.8}}}, {"quantity": "the barrier to uniform reversal across the cation planes, in meV per formula unit", "methods_and_checks": ["DFT, from structures that the learned potential PET-MAD proposed. Each semilocal functional has its own relaxations, and any other method is a single point on those of r²SCAN+rVV10. A film is a bulk cell, strained from its own composition's stress-free polar phase. A barrier is its top over the starting state, so it leaves out the larger climb from any lower structure on the way. Barriers have no measured values. The nearest checks against measurements follow, for r²SCAN+rVV10. The steepest slope of a uniform reversal's energy against its polarisation, on the route where it's least, against the coercive fields along c of (111) HfO2 films with Ce, Y or Zr: 7.7 times as large on 5 values (mark 50%). This missed our marks. Films switch by nuclei and moving walls."], "members": [{"member": "n = 0 (Hf16Zr16O64)", "r²SCAN+rVV10": 151.6, "r²SCAN": 164.3, "PBEsol": 155.5, "LDA": 154.0, "HSE06": 182.9}, {"member": "n = 1 (Hf16Zr16O63)", "r²SCAN+rVV10": 143.4, "r²SCAN": 156.9, "PBEsol": 146.0, "LDA": 142.4, "HSE06": 175.5}, {"member": "n = 2 (Hf16Zr16O62)", "r²SCAN+rVV10": 135.0, "r²SCAN": 149.3, "PBEsol": 136.6, "LDA": 130.9, "HSE06": 167.5}], "agreement": {"margin": 2.0, "all methods": {"on_each_member's_sign": {"agree": 3, "disagree": 0}, "on_each_pair's_order": {"agree": 3, "disagree": 0}}, "r²SCAN against r²SCAN+rVV10": {"on_each_member's_sign": {"agree": 3, "disagree": 0}, "on_each_pair's_order": {"agree": 3, "disagree": 0}, "mean_difference": 13.5, "mean_absolute_difference_as_percent_of_the_mean_size": 9.4, "mean_absolute_difference_in_changes_between_members_as_percent_of_their_mean_size": 9.6}, "PBEsol against r²SCAN+rVV10": {"on_each_member's_sign": {"agree": 3, "disagree": 0}, "on_each_pair's_order": {"agree": 3, "disagree": 0}, "mean_difference": 2.7, "mean_absolute_difference_as_percent_of_the_mean_size": 1.9, "mean_absolute_difference_in_changes_between_members_as_percent_of_their_mean_size": 13.9}, "LDA against r²SCAN+rVV10": {"on_each_member's_sign": {"agree": 3, "disagree": 0}, "on_each_pair's_order": {"agree": 3, "disagree": 0}, "mean_difference": -0.9, "mean_absolute_difference_as_percent_of_the_mean_size": 1.7, "mean_absolute_difference_in_changes_between_members_as_percent_of_their_mean_size": 39.2}, "HSE06 against r²SCAN+rVV10": {"on_each_member's_sign": {"agree": 3, "disagree": 0}, "on_each_pair's_order": {"agree": 3, "disagree": 0}, "mean_difference": 32.0, "mean_absolute_difference_as_percent_of_the_mean_size": 22.3, "mean_absolute_difference_in_changes_between_members_as_percent_of_their_mean_size": 7.2}}}, {"quantity": "the barrier on the lowest free path found, in meV per formula unit", "methods_and_checks": ["DFT, from structures that the learned potential PET-MAD proposed. Each semilocal functional has its own relaxations, and any other method is a single point on those of r²SCAN+rVV10. A film is a bulk cell, strained from its own composition's stress-free polar phase. A barrier is its top over the starting state, so it leaves out the larger climb from any lower structure on the way. On a free path the rows of atoms needn't reverse in step, so its barrier depends on the cell's size. The main method is r²SCAN+rVV10. The other methods have only the saddle that is highest in the main one. Barriers have no measured values. The nearest checks against measurements follow, for r²SCAN+rVV10. The steepest slope of a uniform reversal's energy against its polarisation, on the route where it's least, against the coercive fields along c of (111) HfO2 films with Ce, Y or Zr: 7.7 times as large on 5 values (mark 50%). This missed our marks. Films switch by nuclei and moving walls."], "members": [{"member": "n = 0 (Hf16Zr16O64)", "r²SCAN+rVV10": 57.8, "r²SCAN": 62.1, "PBEsol": 57.2, "LDA": 57.0}, {"member": "n = 1 (Hf16Zr16O63)", "r²SCAN+rVV10": 58.9, "r²SCAN": 58.1, "PBEsol": 56.5, "LDA": 52.9, "HSE06": 56.6}, {"member": "n = 2 (Hf16Zr16O62)", "r²SCAN+rVV10": 53.8, "r²SCAN": 58.6, "PBEsol": 52.8, "LDA": 51.7, "HSE06": 63.7}]}, {"quantity": "the polarisation that reverses by the tetragonal structure, in μC/cm²", "methods_and_checks": ["DFT, from structures that the learned potential PET-MAD proposed. Each semilocal functional has its own relaxations, and any other method is a single point on those of r²SCAN+rVV10. A film is a bulk cell, strained from its own composition's stress-free polar phase. The nearest checks against measurements follow, for r²SCAN+rVV10. The polarisation by the tetragonal route, against spontaneous ones inferred from Y-doped HfO2 films: 12% off on 3 values (mark 20%). This met our marks. That polarisation, against √3 times the remanent one of (111) HfO2 films with Ce, Y or Zr: 2.1 times as large on 5 values (mark 20%); the changes are 46% off; 2 of 2 go the right way. This missed our marks. A remanent value counts only the part of a film that is polar and switches."], "members": [{"member": "n = 0 (Hf16Zr16O64)", "r²SCAN+rVV10": 53.8, "PBEsol": 54.5, "LDA": 56.6}, {"member": "n = 1 (Hf16Zr16O63)", "r²SCAN+rVV10": 54.7, "r²SCAN": 52.6, "PBEsol": 55.3, "LDA": 57.7}, {"member": "n = 2 (Hf16Zr16O62)", "r²SCAN+rVV10": 55.9, "r²SCAN": 53.8, "PBEsol": 56.5, "LDA": 59.1}]}, {"quantity": "the polarisation that reverses across the cation planes, in μC/cm²", "methods_and_checks": ["DFT, from structures that the learned potential PET-MAD proposed. Each semilocal functional has its own relaxations, and any other method is a single point on those of r²SCAN+rVV10. A film is a bulk cell, strained from its own composition's stress-free polar phase. The nearest checks against measurements follow, for r²SCAN+rVV10. The polarisation by the tetragonal route, against spontaneous ones inferred from Y-doped HfO2 films: 12% off on 3 values (mark 20%). This met our marks. That polarisation, against √3 times the remanent one of (111) HfO2 films with Ce, Y or Zr: 2.1 times as large on 5 values (mark 20%); the changes are 46% off; 2 of 2 go the right way. This missed our marks. A remanent value counts only the part of a film that is polar and switches."], "members": [{"member": "n = 0 (Hf16Zr16O64)", "r²SCAN+rVV10": 67.3, "r²SCAN": 68.5, "PBEsol": 66.9, "LDA": 66.8}, {"member": "n = 1 (Hf16Zr16O63)", "r²SCAN+rVV10": 66.3, "r²SCAN": 67.9, "PBEsol": 66.1, "LDA": 65.7}, {"member": "n = 2 (Hf16Zr16O62)", "r²SCAN+rVV10": 65.4, "r²SCAN": 66.9, "PBEsol": 65.0, "LDA": 64.5}], "agreement": {"margin": 0.3, "all methods": {"on_each_member's_sign": {"agree": 3, "disagree": 0}, "on_each_pair's_order": {"agree": 3, "disagree": 0}}, "r²SCAN against r²SCAN+rVV10": {"on_each_member's_sign": {"agree": 3, "disagree": 0}, "on_each_pair's_order": {"agree": 3, "disagree": 0}, "mean_difference": 1.43, "mean_absolute_difference_as_percent_of_the_mean_size": 2.2, "mean_absolute_difference_in_changes_between_members_as_percent_of_their_mean_size": 21.1}, "PBEsol against r²SCAN+rVV10": {"on_each_member's_sign": {"agree": 3, "disagree": 0}, "on_each_pair's_order": {"agree": 3, "disagree": 0}, "mean_difference": -0.333, "mean_absolute_difference_as_percent_of_the_mean_size": 0.5, "mean_absolute_difference_in_changes_between_members_as_percent_of_their_mean_size": 10.5}, "LDA against r²SCAN+rVV10": {"on_each_member's_sign": {"agree": 3, "disagree": 0}, "on_each_pair's_order": {"agree": 3, "disagree": 0}, "mean_difference": -0.667, "mean_absolute_difference_as_percent_of_the_mean_size": 1.0, "mean_absolute_difference_in_changes_between_members_as_percent_of_their_mean_size": 21.1}}}]}